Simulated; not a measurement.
{"formula": "CaPt2InGe", "space_group": "P4/nmm", "property": "electric field gradients and quadrupole couplings", "method": {"name": "r²SCAN", "program": "dft", "known_error": "These runs use's own PAW data, which differ from the ground state's."}, "notes": ["The gradients are for atoms at rest. Vzz is the tensor's principal value of largest size. A coupling is the size of eQVzz/h, for the isotope's tabulated quadrupole moment Q (Stone, IAEA, INDC(NDS)-0833, 2021). A site's number counts its element's sites in the structure's order.", "Spin–orbit coupling is left out, which can move the gradients at and beside Pt and In. In our tests it moved some heavy elements' by next to nothing, and Bi's in Bi₂Se₃ by over half."], "caution": "Some of these results are doubtful; see the notes after them.", "structure": {"origin_choice": 2, "cell": {"a": 4.29, "c": 10.965}, "sites": [["Ca", "2c", 0.25, 0.25, 0.2341], ["Pt", "2a", 0.75, 0.25, 0], ["Pt", "2c", 0.25, 0.25, 0.6582], ["In", "2b", 0.75, 0.25, 0.5], ["Ge", "2c", 0.25, 0.25, 0.8787]], "relaxed_in": "r²SCAN", "starting_structure": "a calculated one from the Open Quantum Materials Database"}, "values": {"sites": {"Ca": {"Vzz_1e21_V_per_m2": 1.12, "asymmetry": 0.0, "isotope": "43Ca", "quadrupole_coupling_size_MHz": 1.11, "highest_NQR_line_MHz": 0.237}, "Pt1": {"Vzz_1e21_V_per_m2": 7.98, "asymmetry": 0.0, "Vzz_axis": "along c"}, "Pt2": {"Vzz_1e21_V_per_m2": -12.1, "asymmetry": 0.0, "Vzz_axis": "along c (towards a neighbouring Ge)"}, "In": {"Vzz_1e21_V_per_m2": -5.71, "asymmetry": 0.0, "isotope": "115In", "quadrupole_coupling_size_MHz": 107, "highest_NQR_line_MHz": 17.8}, "Ge": {"Vzz_1e21_V_per_m2": -4.76, "asymmetry": 0.0, "isotope": "73Ge", "quadrupole_coupling_size_MHz": 22.5, "highest_NQR_line_MHz": 3.76}}}, "ground_state": {"method": "r²SCAN", "program": "dft", "energy_above_hull_meV_per_atom": 0, "magnetic_order": "none"}, "notes_on_the_results": {"notes": ["By Löwdin's projections in the DFT code, Pt1's d orbitals hold 9.03 electrons, and dxy + dx²−y² − (dxz + dyz)/2 − dz² is −0.06, with z along the axis of Vzz; Pt2's d orbitals hold 9.12 electrons, and dxy + dx²−y² − (dxz + dyz)/2 − dz² is +0.11, with z along the axis of Vzz. These counts move charge from anions to cations, so they compare only between sites with like neighbours, and to about 0.03 electron. A positive imbalance makes Vzz more positive, but uneven p orbitals, which aren't counted, often outweigh it.", "The gradient at Pt1 and Pt2 is what is left of large parts that cancel.", "At Ca, In and Ge, a coarser mesh of k-points may change the gradient by up to a quarter, or by 0.04 × 10²¹ V/m² where it is small.", "We haven't compared a gradient at Pt1 and Pt2 with measurement, so the known error doesn't cover it."]}, "run_times": {"this_property": ["r²SCAN single point with electric field gradients (10 atoms, 1,960 k-points): 2.4 min on 4 vCPUs (Intel Xeon).", "r²SCAN single point with electric field gradients on a coarser k-mesh as a check (10 atoms, 968 k-points): 32 s on 4 vCPUs (Intel Xeon).", "r²SCAN single point (10 atoms, 432 k-points): 27 s on 4 vCPUs (AMD EPYC).", "Together these used 13 vCPU-minutes."]}}